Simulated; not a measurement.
{"material": "amorphous Hf₆₂Zr₃₈ oxide", "family": "amorphous high-κ oxides", "design": {"base": "Hf", "second": "Zr", "second_percent": 38, "third": null, "third_percent": 0, "fourth": null, "fourth_percent": 0, "nitrogen": 0}, "nominal_atomic_percent": {"Hf": 20.67, "O": 66.67, "Zr": 12.67}, "method": "One cell of this glass, which learned potentials quenched from the melt and DFT then relaxed. One cell's values scatter about the glass's. Springs kept the hot anions from pairing. So fast a quench leaves more disorder than a real glass has, and the composition may really crystallise or unmix. VASP then calculated the cells in r²SCAN+rVV10 at one k-point, without spin. A cell counts as relaxed if no force is over 0.15 eV/Å. A learned potential proposes how the ions follow a strain or a field, and directions in which it slides are pinned. That can leave one cell's modulus a fifth too high. The moduli are Voigt's averages, an upper bound. Neighbours are counted within 1.32 times the cation's usual distance to its three nearest anions, and their means are over the cations. The mean bond length averages each kind of bond's median. The formation energy is from the elements' crystals and molecules, whose runs had their own cutoff and k-meshes, with no correction. The electrons' responses are plain r²SCAN's. The spectrum is of independent electrons on a finer mesh, with the empty bands raised by HSE06's shift. Tauc's line is fitted where α is 30,000 to 200,000 per cm, and no gap is given where it ends well below the cells' lowest transitions. The index is at 633 nm, from ε∞ in a finite field, with that spectrum's dispersion.", "check_against_measurements": {"summary": "Against measurements on dense films and bulk glasses of oxides and oxynitrides, this method's mean error, and its root-mean-square error in a change, were: density 1% low and 5% (45 cases); Young's modulus 18% low and 21% (29 cases); index 1% high and 3% (34 cases); dielectric constant κ 3% low and 37% (76 cases); Tauc gap 13% low and 23% (31 cases, and 1 with no value). Over amorphous materials of all sorts, they were 1% high and 2% for 50 bond lengths, and 1% high and 13% for 53 coordination numbers. No formation energy or thermal conductivity was compared.", "properties": {"density": {"bar": "met", "least_change_taken_as_resolved": "12%"}, "Young's modulus": {"bar": "missed, with an error in a change of 21% (23% among films), against a bar of 11% and 64% for predicting no change", "least_change_taken_as_resolved": "26%"}, "refractive index": {"bar": "missed, with an error in a change of 4.1% among films, against a bar of 3.5% and 19% for predicting no change", "least_change_taken_as_resolved": "7%"}, "dielectric constant κ": {"bar": "missed, with an error in a change of 37% (45% among films), against a bar of 15% and 90% for predicting no change", "least_change_taken_as_resolved": "57%"}, "Tauc gap": {"bar": "missed, with an error in a change of 23%, against a bar of 9% and 39% for predicting no change", "least_change_taken_as_resolved": "26%"}, "mean bond length": {"bar": "missed, with an error in a change of 2.7% among films, against a bar of 2% and 22% for predicting no change", "least_change_taken_as_resolved": "4%"}, "mean coordination number": {"bar": "missed, with an error in a change of 13% (15% among films), against a bar of 10% and 69% for predicting no change", "least_change_taken_as_resolved": "17%"}}}, "known_limit": "In the comparison with measurements, five of nine films with much La or Zr had a calculated κ of 1.6 to 1.8 times the measured one, though two of LaLuO₃ had a third too little. So a rise in κ that comes from adding either may not be real.", "atoms_in_the_cell": {"Hf": 21, "O": 68, "Zr": 13}, "density_g_per_cm3": 7.683, "youngs_modulus_gpa": 122.807, "mean_coordination": 6.324, "mean_bond_length_angstrom": 2.118, "formation_energy_ev_per_atom": -3.677, "static_dielectric_constant": 19.814, "refractive_index": 2.105, "tauc_gap_ev": 5.197, "bulk_modulus_gpa": 107.756, "shear_modulus_gpa": 46.871, "electronic_dielectric_constant": 4.294, "hse06_gap_between_levels_at_gamma_ev": 5.166, "failures": [], "structure_from_the_learned_potential": {"cubic_cell_side_angstrom": 10.911, "positions_angstrom": {"Hf": [[6.468, 10.618, 5.274], [7.549, 4.91, 9.707], [7.054, 2.781, 6.405], [2.418, 7.716, 3.413], [4.849, 3.721, 3.279], [3.999, 9.149, 6.588], [8.537, 10.767, 0.053], [7.788, 6.035, 6.74], [4.317, 5.915, 7.862], [5.45, 6.997, 4.512], [0.16, 4.961, 1.505], [8.818, 0.223, 7.819], [0.994, 7.979, 0.047], [2.968, 0.848, 0.589], [5.905, 2.054, 0.676], [2.102, 4.759, 5.039], [8.934, 8.824, 4.68], [3.999, 8.865, 10.056], [0.741, 10.461, 5.542], [5.963, 6.356, 1.583], [9.044, 7.563, 1.494]], "O": [[6.986, 0.423, 1.436], [9.721, 0.987, 9.711], [0.266, 3.949, 5.677], [1.938, 9.187, 6.81], [5.417, 7.959, 0.323], [9.388, 4.054, 9.358], [4.566, 2.202, 7.623], [1.238, 6.671, 4.727], [7.967, 7.117, 5.123], [9.0, 2.208, 7.177], [7.625, 6.373, 0.352], [4.3, 1.826, 10.074], [7.72, 8.969, 0.619], [5.74, 6.19, 9.32], [4.498, 4.916, 1.458], [6.187, 5.375, 3.361], [1.437, 0.785, 1.757], [10.431, 6.596, 0.313], [4.492, 7.652, 2.694], [3.829, 5.509, 4.225], [9.546, 0.545, 1.661], [7.04, 4.262, 7.848], [10.242, 10.871, 4.191], [3.633, 7.936, 5.074], [1.723, 9.603, 4.04], [1.84, 6.272, 1.6], [10.035, 3.379, 0.917], [5.697, 6.015, 6.362], [1.533, 3.982, 0.128], [5.458, 3.037, 5.152], [4.464, 10.355, 0.637], [9.461, 5.775, 2.579], [1.62, 8.732, 1.806], [5.199, 10.493, 3.606], [2.842, 7.157, 10.302], [2.344, 6.064, 6.998], [2.134, 9.769, 10.483], [6.994, 7.742, 2.717], [0.799, 4.457, 3.308], [4.12, 2.176, 1.686], [6.821, 0.881, 7.273], [1.738, 1.353, 9.77], [6.915, 1.012, 9.98], [7.505, 1.457, 4.916], [10.756, 10.822, 7.449], [6.583, 3.75, 10.894], [0.807, 3.317, 8.428], [3.568, 4.565, 9.25], [10.274, 9.227, 0.547], [8.082, 6.782, 8.568], [4.062, 7.851, 8.114], [8.269, 9.991, 6.225], [9.338, 2.865, 3.477], [5.76, 9.469, 9.059], [8.377, 4.316, 5.734], [3.538, 10.396, 8.505], [8.389, 9.661, 9.152], [5.887, 8.7, 5.756], [9.964, 8.444, 3.009], [2.884, 3.63, 6.66], [3.058, 3.032, 4.107], [0.697, 8.312, 8.849], [10.565, 8.644, 5.828], [6.553, 2.675, 2.544], [7.673, 10.099, 3.606], [1.998, 0.952, 6.339], [10.019, 5.988, 7.025], [4.633, 0.105, 6.143]], "Zr": [[5.376, 0.628, 8.699], [8.173, 1.337, 3.037], [10.125, 3.877, 7.365], [10.778, 2.639, 10.225], [2.842, 2.835, 8.621], [1.445, 10.284, 8.591], [5.95, 9.55, 2.11], [3.63, 1.957, 5.714], [3.023, 5.307, 0.224], [9.805, 4.523, 4.184], [7.052, 8.078, 9.734], [0.236, 10.237, 2.376], [0.737, 7.288, 6.912]]}}, "structure_relaxed_by_dft": {"cubic_cell_side_angstrom": 10.918, "positions_angstrom": {"Hf": [[6.456, 10.638, 5.265], [7.553, 4.907, 9.722], [7.054, 2.77, 6.422], [2.424, 7.676, 3.366], [4.849, 3.713, 3.287], [4.006, 9.132, 6.595], [8.548, 10.775, 0.052], [7.785, 6.029, 6.761], [4.306, 5.917, 7.885], [5.431, 6.977, 4.532], [0.225, 4.958, 1.561], [8.82, 0.223, 7.815], [0.907, 8.112, 10.803], [2.968, 0.838, 0.578], [5.899, 2.038, 0.686], [2.101, 4.743, 5.051], [8.897, 8.819, 4.676], [3.988, 8.853, 10.069], [0.736, 10.471, 5.502], [5.993, 6.36, 1.601], [9.068, 7.551, 1.492]], "O": [[7.009, 0.434, 1.443], [9.727, 0.995, 9.705], [0.266, 3.968, 5.723], [1.953, 9.209, 6.751], [5.419, 7.933, 0.311], [9.396, 4.064, 9.39], [4.577, 2.206, 7.64], [1.228, 6.672, 4.714], [7.981, 7.092, 5.127], [8.99, 2.21, 7.199], [7.656, 6.374, 0.346], [4.298, 1.814, 10.081], [7.725, 8.979, 0.626], [5.753, 6.192, 9.317], [4.575, 4.888, 1.442], [6.19, 5.375, 3.386], [1.434, 0.762, 1.737], [10.552, 6.609, 0.368], [4.54, 7.646, 2.694], [3.834, 5.496, 4.243], [9.565, 0.559, 1.652], [7.047, 4.263, 7.864], [10.243, 0.009, 4.165], [3.63, 7.939, 5.058], [1.689, 9.595, 3.979], [2.005, 6.119, 1.841], [10.073, 3.399, 0.956], [5.689, 6.033, 6.391], [1.544, 4.016, 0.133], [5.447, 3.012, 5.166], [4.471, 10.349, 0.632], [9.51, 5.808, 2.593], [1.568, 8.641, 1.742], [5.192, 10.511, 3.593], [2.775, 7.19, 10.392], [2.352, 6.072, 6.961], [2.13, 9.829, 10.437], [7.055, 7.734, 2.705], [0.767, 4.398, 3.374], [4.099, 2.178, 1.682], [6.82, 0.866, 7.274], [1.734, 1.377, 9.781], [6.909, 0.99, 9.989], [7.499, 1.463, 4.917], [10.737, 10.809, 7.395], [6.614, 3.717, 10.892], [0.806, 3.327, 8.449], [3.554, 4.601, 9.271], [10.238, 9.27, 0.498], [8.1, 6.777, 8.588], [4.001, 7.841, 8.152], [8.268, 10.005, 6.206], [9.281, 2.944, 3.493], [5.748, 9.443, 9.046], [8.373, 4.311, 5.774], [3.564, 10.392, 8.49], [8.38, 9.673, 9.151], [5.891, 8.705, 5.754], [9.934, 8.492, 2.991], [2.884, 3.632, 6.679], [3.054, 3.013, 4.13], [0.689, 8.398, 8.76], [10.575, 8.669, 5.764], [6.533, 2.664, 2.55], [7.66, 10.103, 3.606], [2.001, 0.917, 6.463], [10.018, 6.003, 7.0], [4.622, 0.094, 6.138]], "Zr": [[5.378, 0.612, 8.709], [8.214, 1.355, 3.044], [10.123, 3.887, 7.395], [10.791, 2.653, 10.259], [2.848, 2.866, 8.644], [1.479, 10.401, 8.509], [5.979, 9.553, 2.116], [3.627, 1.95, 5.748], [3.039, 5.337, 0.29], [9.794, 4.584, 4.229], [7.067, 8.085, 9.743], [0.241, 10.221, 2.365], [0.742, 7.308, 6.842]]}}, "run_times": ["melt and quench on the learned potential PET-MAD-S 1.6 (with VASP's single points, to correct its pressure), 5 runs (102 atoms): 7,560 to 8,184 s each on 4 vCPUs (AMD EPYC).", "r²SCAN+rVV10 relaxation in VASP, 6 runs (99 to 102 atoms): 311 to 1,099 s each on 16 vCPUs (AMD EPYC, Intel Xeon).", "r²SCAN response to a field in VASP, 4 runs (102 atoms): 1,179 to 2,175 s each on 16 vCPUs (AMD EPYC, Intel Xeon).", "r²SCAN+rVV10 force constants in VASP, 4 runs (102 atoms): 566 to 886 s each on 16 vCPUs (AMD EPYC).", "r²SCAN+rVV10 elastic constants in VASP, 6 runs (99 to 102 atoms): 871 to 1,364 s each on 16 vCPUs (AMD EPYC, Intel Xeon).", "HSE06 levels in VASP, 4 runs (102 atoms): 227 to 380 s each on 16 vCPUs (AMD EPYC).", "r²SCAN optical spectrum in VASP, 4 runs (102 atoms): 579 to 1,205 s each on 16 vCPUs (AMD EPYC, Intel Xeon).", "melt and quench on the learned potential PET-MAD-S 1.6 (99 atoms): 6,242 s on 4 vCPUs (AMD EPYC)."]}